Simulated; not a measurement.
{"formula": "TaNbMoFe", "space_group": "F-43m", "property": "plasma frequency and Fermi velocity", "method": {"name": "r²SCAN", "program": "The DFT code and BoltzTraP2 26.3.1", "known_error": "In our tests on 28 metals, its plasma frequencies missed the measured ones by 13% in the median and were mostly too high, most of all in the magnets Fe and FeSn, at 1.7 and 2.6 times the measured."}, "notes": ["BoltzTraP2 interpolated the bands from 990 irreducible k-points. The sums over the Fermi surface are at 300 K, without spin–orbit coupling. The plasma frequency is Drude's, unscreened. All electrons are taken to have one mean free path λ, which isn't calculated. Correlations that make electrons heavier are left out.", "These are the figures of the magnetic order that is given, and can change much with that order.", "The remaining notes are on the crystal's structure and ground state.", "r²SCAN puts the magnetic metals Cr, Fe and Co too low in energy beside many of their compounds, so one that has been made can seem unstable, most of all where that element is among its competing phases.", "r²SCAN can give a metal moments that are too large, or that the real one lacks, and can choose the wrong order."], "values": {"plasma_frequency_eV": 4.15, "rms_fermi_velocity_1e5_m_per_s": 4.76, "resistivity_times_mean_free_path_1e-16_ohm_m2": 15.1}, "structure": {"cell": {"a": 6.289}, "sites": [["Ta", "4a", 0, 0, 0], ["Nb", "4b", 0.5, 0.5, 0.5], ["Mo", "4c", 0.25, 0.25, 0.25], ["Fe", "4d", 0.75, 0.75, 0.75]], "relaxed_in": "r²SCAN", "starting_structure": "a calculated one from the Alexandria database"}, "ground_state": {"method": "r²SCAN", "program": "dft", "energy_above_hull_meV_per_atom": 79, "magnetic_order": "antiferromagnetic"}, "notes_on_the_results": {"notes": ["On their own k-mesh, these sums have 0.45 states per eV and atom at the Fermi level."]}, "run_times": {"this_property": ["r²SCAN single point with band energies, 8 runs (8 atoms, 720 k-points, spin-polarised): from 36 s (bands at 72 k-points) to 76 s (bands at 495 k-points) on 16 vCPUs, summing to 6.7 min.", "BoltzTraP2, band interpolation and Boltzmann transport, 4 runs (8 atoms, 16 bands): from 8 s (72 irreducible k-points) to 14 s (990 irreducible k-points) on 4 vCPUs (Intel Xeon), summing to 39 s.", "Together these used 1.8 vCPU-hours."]}}